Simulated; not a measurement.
{"material": "amorphous Ge₂₉Sb₇Te₆₄", "nominal_atomic_percent": {"Ge": 29.0, "Sb": 7.0, "Te": 64.0}, "how_its_cells_were_made": "A learned potential (a NEP) cooled 6 melts of about 100 atoms (starting temperature 1200 K) at 0.7 to 6.3 K/ps, under 0.3 GPa, and another, PET-MAD, annealed them. VASP, in r²SCAN+rVV10 without spin, then relaxed each glass's atoms and volume at 0 K. The melts were cooled under a load, which was chosen to bring six trial glasses near their measured densities. So fast a quench leaves more disorder than a real glass has, and the composition may really crystallise or unmix.", "remarks": ["Some of these results are doubtful; see the notes after them."], "cell": "Number 4 of 5. One cell's values scatter about the glass's.", "atoms_in_the_cell": {"Ge": 29, "Sb": 6, "Te": 63}, "structure": {"method": "A learned potential's quench, last relaxed in r²SCAN+rVV10 by our DFT code.", "cubic_cell_side_angstrom": 14.807, "positions_angstrom": {"Ge": [[7.94, 7.45, 11.89], [2.35, 2.87, 0.3], [14.01, 7.81, 2.01], [5.8, 6.65, 4.44], [7.74, 6.96, 0.92], [13.1, 2.03, 7.02], [8.93, 5.41, 2.5], [9.62, 3.36, 8.53], [2.54, 14.15, 3.09], [12.67, 9.75, 10.44], [1.37, 6.29, 13.5], [5.55, 0.02, 8.9], [9.87, 11.97, 4.66], [7.46, 0.07, 3.7], [13.05, 5.61, 7.15], [2.3, 13.82, 10.2], [14.38, 9.01, 5.83], [2.3, 13.64, 13.84], [8.83, 0.08, 6.9], [3.18, 6.64, 1.68], [13.74, 0.57, 4.91], [2.74, 10.17, 0.63], [10.97, 8.34, 4.48], [5.64, 14.12, 5.3], [10.95, 7.93, 13.79], [5.43, 14.52, 12.41], [2.5, 0.65, 6.86], [13.01, 9.51, 7.85], [10.59, 3.88, 12.17]], "Sb": [[14.54, 0.41, 1.36], [3.08, 7.08, 6.81], [9.33, 0.22, 11.75], [10.17, 14.54, 1.08], [1.39, 3.72, 9.35], [13.31, 13.57, 11.16]], "Te": [[3.9, 12.23, 12.33], [10.73, 0.74, 8.57], [12.75, 13.69, 3.05], [8.06, 12.42, 6.62], [3.4, 8.04, 13.89], [0.73, 3.25, 6.52], [14.68, 11.18, 11.54], [10.47, 7.97, 11.22], [11.09, 5.37, 14.34], [8.8, 3.11, 1.23], [7.23, 13.46, 10.41], [8.97, 9.16, 0.19], [0.51, 5.55, 1.02], [13.49, 2.36, 9.76], [13.27, 9.03, 14.38], [11.44, 3.81, 5.96], [1.57, 9.11, 2.69], [12.87, 10.08, 3.91], [4.34, 12.1, 3.71], [11.71, 4.67, 9.9], [11.96, 1.78, 12.97], [0.73, 0.34, 12.45], [7.4, 6.38, 9.57], [5.75, 8.06, 2.22], [0.86, 11.99, 0.45], [8.31, 2.87, 11.2], [3.54, 5.35, 4.48], [14.28, 7.27, 11.95], [5.61, 8.28, 6.42], [3.92, 13.09, 7.81], [12.1, 11.8, 7.02], [14.68, 6.52, 5.16], [4.96, 11.61, 1.01], [11.03, 11.83, 9.77], [3.3, 8.65, 9.76], [2.24, 4.05, 12.47], [3.91, 1.29, 10.47], [4.49, 4.34, 0.91], [1.43, 10.54, 8.76], [0.92, 13.69, 5.43], [5.72, 10.06, 9.7], [4.13, 4.6, 8.12], [11.77, 12.71, 14.43], [12.74, 2.5, 0.88], [14.66, 14.4, 8.76], [6.7, 1.63, 7.2], [9.88, 11.69, 12.71], [3.84, 1.3, 4.47], [4.95, 5.51, 10.65], [11.16, 7.63, 7.1], [3.88, 0.53, 0.25], [9.7, 1.01, 4.66], [8.32, 12.75, 2.34], [1.94, 10.09, 5.98], [7.83, 0.07, 14.12], [8.0, 5.37, 4.91], [6.51, 2.17, 2.47], [0.61, 6.45, 9.45], [6.99, 5.66, 13.58], [6.71, 9.76, 12.25], [11.4, 6.33, 2.79], [8.69, 9.52, 4.37], [14.72, 2.51, 3.33]]}}, "density": {"method": "The volume that VASP's r²SCAN+rVV10 gave after the learned potential's quench.", "known_error": "It was about 4% under the measured density in 32 chalcogenide glasses and films.", "g_per_cm3": 5.56}, "thermal_conductivity": {"method": "Calculated by the harmonic theory of Allen and Feldman, in r²SCAN+rVV10 without spin, by our plane-wave PAW DFT code. That relaxed the cell's atoms again at its volume, to 0.003 eV/Å, and found its force constants by perturbation theory, at 300 eV and Γ. They were interpolated to 4×4×4 wavevectors. The long-ranged forces of the Born charges are left out in this cell, where the filled and empty levels at that k-point, which may be a defect's, lie within 0.5 eV, and the levels there are smeared by 0.05 eV. A mode's diffusivity sums its couplings to the others by the heat flux, and we gave that sum's delta function a Gaussian's standard deviation of 0.29 meV, which is four spacings of the lower half of the modes. The modes have Bose–Einstein statistics, and the structure is frozen at every temperature. Anharmonicity, the long free paths of sound waves, any electrons' heat and a film's interfaces are left out.", "known_error": "It usually reads low, and it failed its check on changes. For about 35 chalcogenide glasses and films at room temperature, it gave a median of about 0.75 of the measured value, and 0.6 to 1.15 for eight in ten. Most bulk selenides read about 0.7, as did Ge₂Sb₂Te₅, the best-measured film, while one laboratory's films and two Te-rich glasses mostly read high. It followed the changes among bulk Ge–Ga–Se glasses, but among like tellurides it did worse than assuming none. Other temperatures are unchecked, and many such glasses soften or crystallise below 600 K.", "at_300_k_w_per_m_k": 0.145, "along_x_y_and_z_at_300_k_w_per_m_k": [0.143, 0.125, 0.168], "by_temperature_w_per_m_k": {"100 K": 0.137, "150 K": 0.142, "200 K": 0.144, "250 K": 0.145, "300 K": 0.145, "400 K": 0.146, "500 K": 0.146, "600 K": 0.146}}, "notes_on_the_results": {"remarks": ["3 of the 6 melts showed Bragg peaks at first, and ended amorphous only when cooled again, faster.", "1 of the 6 melts ended with crystallites or stacked layers, and is left out."]}, "run_times": ["r²SCAN+rVV10 relaxation, perturbation theory and Allen–Feldman sums in our DFT code (98 atoms): 1,054 s on 16 vCPUs (AMD EPYC)."]}